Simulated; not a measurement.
{"formula": "CaGe2VO7", "space_group": "C2", "property": "spontaneous polarisation and its reversal", "method": {"name": "r²SCAN+U (U = 1 eV on V), by the Berry phase along a path from a relaxed non-polar structure, at 0 K", "program": "The DFT code, with our own scripts for that structure, the path, the branch and the barrier", "known_error": "No measurement tests this route's polarisation, but those of 22 ferroelectric phases were typically 28% from the measured ones in our tests."}, "notes": ["The polarisation by this route is the change from the reference, a non-polar structure halfway to the reversed crystal, on the one branch that the Berry phase follows over 10 points of a path from there to the crystal, which are interpolated and not relaxed. It is the charge that this route carries, and one that moves other atoms, or turns whole molecules, can give another size or the opposite sign.", "The shifts of the crystal's sites run from the reference to the crystal, and are measured from the mean of the O atoms.", "References were sought only in the crystal's primitive cell. An antipolar order that needs a larger cell wasn't tried, and could lie far lower, even below the crystal.", "The remaining notes are on the crystal's structure and ground state.", "r²SCAN+U can choose the wrong magnetic order, or give one to a crystal that really has none.", "A U can give moments to a compound with one d electron that really has none, as it does the metal SrVO₃, and VO₂, whose ions really pair."], "caution": "Some of these results are doubtful; see the notes after them.", "values": {"spontaneous_polarisation_μC_per_cm2": null, "switching_barrier_upper_bound_meV_per_atom": 365, "polar_well_depth_upper_bound_meV_per_atom": null, "ideal_switching_field_upper_bound_MV_per_cm": null, "polarisation_by_this_route_μC_per_cm2": 123, "its_components_along_the_axes_μC_per_cm2": {"b": -123}, "quanta_between_branches_μC_per_cm2": {"b": 101}, "shifts_along_the_polarisation_Å": {"Ca": 1.08, "Ge": 0.87, "V": 0.24, "O1": -0.47, "O2": 0.36, "O3": -0.17, "O4": 0.05}, "reference_band_gap_eV": 0.43, "reference_energy_above_the_crystal_meV_per_atom": null, "reference_structure": {"space_group": "C2/m", "cell": {"a": 7.235, "b": 6.517, "c": 4.95, "beta": 94.83}, "sites": [["Ca", "2a", 0, 0, 0], ["Ge", "4f", 0.25, 0.25, 0.5], ["V", "2b", 0, 0.5, 0], ["O", "2c", 0, 0, 0.5], ["O", "4i", 0.3398, 0, 0.3317], ["O", "8j", 0.1445, 0.3007, 0.1761]]}}, "structure": {"cell": {"a": 6.785, "b": 8.43, "c": 4.732, "beta": 99.27}, "sites": [["Ca", "2a", 0, 0, 0], ["Ge", "4c", 0.2238, 0.274, 0.4265], ["V", "2a", 0, 0.5997, 0], ["O", "2b", 0, 0.1833, 0.5], ["O", "4c", 0.1105, 0.7839, 0.257], ["O", "4c", 0.177, 0.4488, 0.2334], ["O", "4c", 0.2104, 0.6221, 0.7995]], "relaxed_in": "r²SCAN+U (U = 1 eV on V)", "starting_structure": "a calculated one from the Alexandria database"}, "ground_state": {"method": "r²SCAN+U", "program": "dft", "energy_above_hull_meV_per_atom": 63, "magnetic_order": "ferromagnetic"}, "notes_on_the_results": {"notes": ["Those differ slightly, which adds to the error of any difference between the runs, and can by itself fail a check.", "The polarisation is given as this route's and not as the crystal's, since a path with a barrier of over 300 meV per atom doesn't show that a field could reverse the crystal.", "Relaxed with its symmetry held, the reference came out 352 meV per atom above the crystal. It is given with its own axes, origin and order of sites.", "The path has a hump, 64% of the way from the crystal to the reference. It may be far smaller or absent on a better path, and another route could be easier. Without the hump, the barrier would be the reference's own height.", "The ideal field, which is too unsure to be given as a value, came out as at most 146 MV/cm, from the path's steepest slope of the energy against the polarisation, with the whole crystal turning over at once. Real crystals switch at far lower fields, by moving the walls between domains, if they don't break down first.", "The path has a gap at every point that was calculated.", "With a U this crystal's electrons have several states, which weren't searched again in the reference. That could therefore lie lower, so its energy, the well's depth and the field aren't given as values. Where a reference slides back into the crystal, it is relaxed again from a symmetric filling of the orbitals, which can leave it tens of meV per atom too high."]}, "run_times": {"this_property": ["r²SCAN+U relaxation, 2 runs (11 atoms, spin-polarised): 16 s (180 k-points, 2 steps) and 17 s (75 k-points, 13 steps) on 16 vCPUs.", "r²SCAN+U single point (11 atoms, 360 k-points, spin-polarised): 15 s on 16 vCPUs (AMD EPYC).", "r²SCAN+U single point with band energies, 3 runs (11 atoms, 360 k-points, spin-polarised): from 16 s (bands at 299 k-points) to 16 s (bands at 30 k-points) on 16 vCPUs (AMD EPYC), summing to 48 s.", "r²SCAN+U single point with Berry-phase polarisation, 5 runs (11 atoms, 6×6×6 k-mesh, spin-polarised): 88 s to 2.0 min each on 4 vCPUs, summing to 9.3 min.", "r²SCAN+U single point with Berry-phase polarisation, 3 runs (11 atoms, 6×6×6 k-mesh, spin-polarised): 43 to 48 s each on 4 vCPUs, summing to 2.2 min.", "r²SCAN+U single point with Berry-phase polarisation, 4 runs (11 atoms, 6×6×6 k-mesh, spin-polarised): 14 to 16 s each on 16 vCPUs (AMD EPYC), summing to 62 s.", "Together these used 88 vCPU-minutes."]}}